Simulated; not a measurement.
{"formula": "LaCrAl11", "space_group": "C2/m", "property": "magnetic moments under pressure", "method": {"name": "r²SCAN, from cells of slightly less and more volume with the shape and atoms relaxed, at 0 K", "program": "dft", "known_error": "In our tests of r²SCAN on three strongly magnetic metals, the net moment's fall with pressure was within 12% of the measured one in two of them, but three times too small in YFe₂, and in 29 crystals whose d ln m/d ln V was 1 or more, another meta-GGA found no magnetic order in half, and typically differed by a factor of two in the rest."}, "notes": ["The remaining notes are on the crystal's structure and ground state.", "r²SCAN puts the magnetic metals Cr, Fe and Co too low in energy beside many of their compounds, so one that has been made can seem unstable, most of all where that element is among its competing phases.", "r²SCAN can give a metal moments that are too large, or that the real one lacks, and can choose the wrong order."], "structure": {"cell": {"a": 5.255, "b": 12.853, "c": 7.147, "beta": 111.15}, "sites": [["La", "2a", 0, 0, 0], ["Cr", "2d", 0, 0.5, 0.5], ["Al", "2c", 0, 0, 0.5], ["Al", "4e", 0.25, 0.25, 0], ["Al", "8j", 0.1111, 0.3889, 0.2307], ["Al", "8j", 0.1926, 0.1743, 0.3609]], "relaxed_in": "r²SCAN", "starting_structure": "a calculated one from the Alexandria database"}, "values": {"log_moment_slope_with_log_volume": 1.95, "hydrostatic_bulk_modulus_GPa": 82.8}, "ground_state": {"method": "r²SCAN", "program": "dft", "energy_above_hull_meV_per_atom": 26, "magnetic_order": "antiferromagnetic"}, "notes_on_the_results": {"notes": ["With 2% less and more volume (steps of 0.02 in ln V), and the shape and atoms relaxed, in the same magnetic order, the pressure changes by +1.73 and −1.58 GPa, which is a bulk modulus of 82.8 GPa. Each 1% of volume changes a by 0.33%, b by 0.25% and c by 0.41%, and the angles too.", "The integral of the spin density's size, which is 0.29 μB per atom, changes by −4.00% when squeezed and by +3.79% when stretched, so d ln m/d ln V is 1.95."]}, "run_times": {"this_property": ["r²SCAN relaxation in a fixed cell, 7 runs (26 atoms, 210 k-points, spin-polarised): from 22 s (2 steps) to 71 s (3 steps) on 16 vCPUs, summing to 5.5 min."]}}